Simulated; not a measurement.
{"formula": "Y2Te2S", "space_group": "Ibam", "property": "band gap", "method": {"name": "HSE06, without phonons or spin–orbit coupling, but for the values that name the coupling", "program": "dft"}, "notes": ["The change that spin–orbit coupling makes to the gap is from HSE06 made self-consistent with it.", "In our tests on 16 gaps under 4 eV, HSE06 with the coupling was 0.2 eV narrower than measured on average, and it can be 1 eV narrower in an ionic crystal.", "Coordinates of k are in the reciprocal axes of the conventional cell."], "values": {"band_gap_eV": 0.55, "gap_type": "indirect", "valence_top_at": "Γ", "conduction_bottom_at": "zone-boundary point k = (0, 1, 0)", "least_direct_gap_eV": 1.44, "least_direct_gap_at": "zone-boundary point k = (0, 1, 0)", "band_gap_with_spin_orbit_eV": 0.44, "least_direct_gap_with_spin_orbit_eV": 1.41}, "structure": {"cell": {"a": 7.928, "b": 11.557, "c": 6.384}, "sites": [["Y", "8j", 0.2335, 0.1002, 0], ["Te", "8j", 0.1274, 0.3524, 0], ["S", "4a", 0, 0, 0.25]], "relaxed_in": "r²SCAN+rVV10", "starting_structure": "a calculated one from the Alexandria database"}, "ground_state": {"method": "r²SCAN+rVV10", "program": "dft", "energy_above_hull_meV_per_atom": 60, "band_gap_eV": 0.23, "band_gap_with_spin_orbit_eV": 0.14, "magnetic_order": "none"}, "notes_on_the_results": {"on_the_method": {"known_error": "In our tests on 27 semiconductors to which it gave under 1 eV, HSE06 missed the measured gap by 0.2 eV on average."}}, "run_times": {"this_property": ["HSE06 single point with band energies (10 atoms, 75 k-points, bands at 2 k-points): 31 s on 16 vCPUs (AMD EPYC).", "HSE06 single point (10 atoms, 16 k-points): 12 s on 16 vCPUs (AMD EPYC).", "HSE06+SOC single point (10 atoms, 16 k-points): 53 s on 16 vCPUs (AMD EPYC).", "Together these used 26 vCPU-minutes."]}}